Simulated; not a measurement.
{"formula": "CeSi3N5", "space_group": "P2_12_12_1", "property": "relaxed structure and formation energy", "method": {"name": "r²SCAN", "program": "dft", "known_error": "On compounds other than oxides and halides in our tests, it missed measured formation enthalpies by 0.06 eV per atom and volumes by 1.6% on average."}, "notes": ["A learned potential took the relaxation's first steps, and DFT finished it. No distortion of lower symmetry was looked for, except any that an order of spins or orbitals brings, so the crystal may be unstable against one.", "The hull is built from a list of measured and predicted phases of these elements, in the same method. Most of those were relaxed by a learned potential and then loosely by DFT, which in a few left the potential's cell as it was.", "A label such as Si1 counts that element's sites, in the structure's order.", "The formation energy is relative to fcc Ce, diamond Si and N₂ molecules.", "Our list of phases has no other structure of this formula, so none was compared.", "r²SCAN leaves the 4f electron of trivalent Ce at the Fermi level, which can make an insulator a metal. A partly filled 4f shell has several states in r²SCAN, and a calculation can end in one that is up to 0.1 eV per atom above the lowest.", "r²SCAN can choose the wrong magnetic order, or give one to a crystal that really has none.", "The moment on Ce is the spin alone, without the orbital moment, which opposes the spin and is usually larger."], "caution": "Some of these results are doubtful; see the notes after them.", "values": {"formation_energy_eV_per_atom": -1.451, "energy_above_hull_meV_per_atom": 0, "cohesive_energy_eV_per_atom": 6.11, "band_gap_eV": 1.0, "gap_is_direct": true, "least_direct_gap_eV": 1.0, "density_g_per_cm3": 4.63, "volume_Å3_per_atom": 11.74, "magnetic_order": "ferromagnetic", "kind_of_order_is_decided_in_this_method": false, "net_moment_μB_per_formula_unit": 1.0, "dimensions_of_bonding": 3, "is_polar": false, "nearest_neighbours_Å": {"Si–N": 1.68, "Ce–N": 2.4}, "neighbours": {"Ce": "9 N at 2.40 to 3.14 Å and 4 Si at 3.20 to 3.33 Å [1 more N at 3.58 Å]", "Si1": "4 N at 1.69 to 1.80 Å, 4 Si at 2.90 to 3.06 Å and 2 Ce at 3.20 and 3.29 Å [SiN₄ tetrahedron, angles 106 to 115°]", "Si2 and Si3": "4 N at 1.68 to 1.77 Å [SiN₄ tetrahedron, angles 101 to 121°]", "N1": "2 Si at 1.68 and 1.69 Å (157° apart) and 2 Ce at 2.54 and 2.90 Å", "N2": "2 Si at 1.69 and 1.71 Å (129° apart) and 2 Ce at 2.66 and 2.82 Å", "N3": "2 Si at 1.70 Å (117° apart) and 2 Ce at 2.40 and 2.72 Å", "N4": "3 Si (2 at 1.77 and 1 at 1.80 Å) and 2 Ce at 3.09 and 3.14 Å", "N5": "3 Si (1 at 1.74, 1 at 1.76 and 1 at 1.77 Å) and 1 Ce at 2.83 Å"}, "lowest_mixture_of_other_formulas": [{"formula": "Ce3Si6N11", "space_group": "P4bm", "share_of_atoms": 0.741, "formation_energy_eV_per_atom": -1.502, "structure_is_from": "the Materials Project"}, {"formula": "Si3N4", "space_group": "P6_3/m", "share_of_atoms": 0.259, "formation_energy_eV_per_atom": -1.283, "structure_is_from": "the Materials Project"}], "energy_above_that_mixture_meV_per_atom": -5}, "structure": {"cell": {"a": 4.794, "b": 7.836, "c": 11.252}, "sites": [["Ce", "4a", 0.0005, 0.059, 0.1698], ["Si", "4a", 0.0128, 0.1621, 0.8395], ["Si", "4a", 0.018, 0.2933, 0.5832], ["Si", "4a", 0.0213, 0.4674, 0.0412], ["N", "4a", 0.044, 0.342, 0.921], ["N", "4a", 0.1644, 0.2065, 0.7057], ["N", "4a", 0.1699, 0.3902, 0.1678], ["N", "4a", 0.1825, 0.9819, 0.9073], ["N", "4a", 0.2009, 0.6504, 0.9905]], "relaxed_in": "r²SCAN", "before_relaxation": {"source": "a calculated one from the Materials Project", "space_group": "P2_12_12_1", "cell": {"a": 4.794, "b": 7.834, "c": 11.251}, "sites": [["Ce", "4a", 0.0007, 0.059, 0.1698], ["Si", "4a", 0.0134, 0.162, 0.8394], ["Si", "4a", 0.0172, 0.2933, 0.5832], ["Si", "4a", 0.022, 0.4673, 0.0412], ["N", "4a", 0.0453, 0.3417, 0.9211], ["N", "4a", 0.1642, 0.2063, 0.7055], ["N", "4a", 0.1703, 0.3899, 0.1679], ["N", "4a", 0.1832, 0.9818, 0.9072], ["N", "4a", 0.2017, 0.6503, 0.9904]]}}, "notes_on_the_results": {"notes": ["The lowest orders that were compared lie within 1 meV per magnetic atom of each other, so in this method the crystal would order only below about 10 K, if at all, unless other pairs of spins couple more strongly.", "Through its 9 N, Ce shares edges with 2 Ce and 7 Si, and corners with 4 Ce and 7 Si. Through its 4 N, Si1 shares edges with 3 Ce, and corners with 2 Ce and 5 Si (Si–N–Si 112 to 157°). Through its 4 N, Si2 shares an edge with 1 Ce, and corners with 4 Ce and 7 Si (Si–N–Si 112 to 132°). Through its 4 N, Si3 shares edges with 3 Ce, and corners with 1 Ce and 6 Si (Si–N–Si 112 to 157°).", "The relaxed crystal is itself among the listed phases, one from the Materials Project, and the Materials Project or the COD lists a sample in its space group.", "The magnetic order is undecided, since the lowest states are too close to rank with confidence.", "The band gap is direct, at a point near k = (0.39, 0, 0). Both edges of the gap belong to the majority spin. The valence bands are as high at the zone-boundary point k = (0.5, 0, 0), to within 0.01 eV. The conduction bands are as low at Γ, to within 0.01 eV. Here k is in the reciprocal axes of the conventional cell.", "Beside the open 4f shell of trivalent Ce, the gap in r²SCAN usually opens at the 4f levels, and one of this size was typically a third of HSE06's in our tests."]}, "run_times": {"relaxation_and_ground_state": ["The learned potential PET-MAD, first guess at the structure, which DFT may not use (36 atoms): 17 s on 4 vCPUs (AMD EPYC).", "r²SCAN single point, 2 runs (36 atoms): 42 s (48 k-points, light settings) and 8.9 min (24 k-points, spin-polarised) on 4 vCPUs (AMD EPYC).", "r²SCAN single point, 19 runs (spin-polarised): from 55 s (36 atoms, 48 k-points, light settings) to 13 min (72 atoms, 32 k-points, light settings) on 16 vCPUs (AMD EPYC), summing to 93 min.", "r²SCAN relaxation (36 atoms, 48 k-points, spin-polarised, 9 steps): 8.2 min on 16 vCPUs (AMD EPYC).", "r²SCAN single point with band energies, 2 runs (36 atoms, 96 k-points, spin-polarised): 4.3 min (bands at 82 k-points) and 4.7 min (bands at 28 k-points) on 16 vCPUs (AMD EPYC).", "Together these used 30 vCPU-hours."]}}